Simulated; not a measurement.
{"formula": "CrAu5", "space_group": "Amm2", "property": "electric field gradients and quadrupole couplings", "method": {"name": "r²SCAN", "program": "dft", "known_error": "These runs use the DFT code's usual PAW data, as the ground state did."}, "notes": ["The gradients are for atoms at rest. Vzz is the tensor's principal value of largest size. A coupling is the size of eQVzz/h, for the isotope's tabulated quadrupole moment Q (Stone, IAEA, INDC(NDS)-0833, 2021). A site's number counts its element's sites in the structure's order.", "Spin–orbit coupling is left out, which can move the gradients at and beside Au. In our tests it moved some heavy elements' by next to nothing, and Bi's in Bi₂Se₃ by over half.", "The gradients are those of the magnetic state, whose order, uneven filling of the orbitals or slight distortion can give a site a gradient or an asymmetry that the structure's symmetry forbids. Where it makes a site's atoms differ, the largest is given. An NQR line leaves out the hyperfine field of that order, which would split it.", "The remaining notes are on the crystal's structure and ground state.", "r²SCAN puts the magnetic metals Cr, Fe and Co too low in energy beside many of their compounds, so one that has been made can seem unstable, most of all where that element is among its competing phases.", "r²SCAN can give a metal moments that are too large, or that the real one lacks, and can choose the wrong order."], "caution": "Some of these results are doubtful; see the notes after them.", "values": {"sites": {"Cr": {"Vzz_1e21_V_per_m2": -1.32, "asymmetry": 0.91, "isotope": "53Cr", "quadrupole_coupling_size_MHz": 4.78, "highest_NQR_line_MHz": 2.7}, "Au1": {"Vzz_1e21_V_per_m2": 6.54, "asymmetry": 0.23, "Vzz_axis": "at 26° to its shortest bond (to Cr)", "isotope": "197Au", "quadrupole_coupling_size_MHz": 86.5, "highest_NQR_line_MHz": 43.6}, "Au2": {"Vzz_1e21_V_per_m2": 4.93, "asymmetry": 0.42, "Vzz_axis": "at 24° to its shortest bond (to Cr)", "isotope": "197Au", "quadrupole_coupling_size_MHz": 65.3, "highest_NQR_line_MHz": 33.6}, "Au3": {"Vzz_1e21_V_per_m2": 2.37, "asymmetry": 0.16, "Vzz_axis": "along a", "isotope": "197Au", "quadrupole_coupling_size_MHz": 31.4, "highest_NQR_line_MHz": 15.8}, "Au4": {"Vzz_1e21_V_per_m2": -5.56, "asymmetry": 0.98, "isotope": "197Au", "quadrupole_coupling_size_MHz": 73.5, "highest_NQR_line_MHz": 42.2}, "Au5": {"Vzz_1e21_V_per_m2": 4.21, "asymmetry": 0.21, "Vzz_axis": "along a", "isotope": "197Au", "quadrupole_coupling_size_MHz": 55.6, "highest_NQR_line_MHz": 28.0}}}, "structure": {"cell": {"a": 4.795, "b": 2.902, "c": 14.879}, "sites": [["Cr", "2a", 0, 0, 0], ["Au", "2a", 0, 0, 0.3375], ["Au", "2a", 0, 0, 0.662], ["Au", "2b", 0.5, 0, 0.2217], ["Au", "2b", 0.5, 0, 0.553], ["Au", "2b", 0.5, 0, 0.8894]], "relaxed_in": "r²SCAN", "starting_structure": "a calculated one from the Alexandria database"}, "ground_state": {"method": "r²SCAN", "program": "dft", "energy_above_hull_meV_per_atom": 38, "magnetic_order": "antiferromagnetic"}, "notes_on_the_results": {"notes": ["At Au3, a coarser mesh of k-points changes the gradient by 15%.", "At Au5, a coarser mesh of k-points changes the gradient by 7%.", "By Löwdin's projections in the DFT code, Au1's d orbitals hold 9.76 electrons, and dxy + dx²−y² − (dxz + dyz)/2 − dz² is +0.01, with z along the axis of Vzz; Au2's d orbitals hold 9.76 electrons, and dxy + dx²−y² − (dxz + dyz)/2 − dz² is +0.01, with z along the axis of Vzz; Au4's d orbitals hold 9.74 electrons, and dxy + dx²−y² − (dxz + dyz)/2 − dz² is −0.01, with z along the axis of Vzz. These counts move charge from anions to cations, so they compare only between sites with like neighbours, and to about 0.03 electron. A positive imbalance makes Vzz more positive, but uneven p orbitals, which aren't counted, often outweigh it.", "The gradient at Au1, Au2, Au3, Au4 and Au5 is less sure than the known error says. Those of linear gold(I) were 11 to 38% too small, and those of square-planar gold(III) up to 1.9 mm/s off, most of all where the measured one is near zero.", "At Cr, a coarser mesh of k-points may change the gradient by up to a quarter, or by 0.04 × 10²¹ V/m² where it is small.", "Where the asymmetry is near 1, Vzz's sign and axis say little.", "The remaining notes are on the crystal's structure and ground state.", "In its magnetic order, a distortion strains the crystal by up to 0.3% and shifts atoms by up to 0.01 Å, which is averaged out in the structure that is given."]}, "run_times": {"this_property": ["r²SCAN single point with electric field gradients (12 atoms, 968 k-points, spin-polarised): 2.4 min on 16 vCPUs (Intel Xeon).", "r²SCAN single point with electric field gradients on a coarser k-mesh as a check (12 atoms, 486 k-points, spin-polarised): 1.9 min on 16 vCPUs (Intel Xeon).", "r²SCAN single point (12 atoms, 486 k-points, spin-polarised): 3.6 min on 16 vCPUs (Intel Xeon).", "Together these used 2.1 vCPU-hours."]}}